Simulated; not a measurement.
{"formula": "CdZnGe2P4", "space_group": "I-4", "property": "point defect", "of": {"defect": "Sb on Ge's site", "site": ["Ge", "2d", 0, 0.5, 0.75]}, "method": {"name": "HSE06 supercell at one k-point, with the atoms held where r²SCAN left them after a search in PBEsol, and corrected for its size", "program": "VASP 6.6.1, with our DFT code for the band gap and the permittivities, and pydefect 0.10.1 for the correction", "known_error": "Twenty donors' levels were 0.13 eV from measured ones on average, but the eight deeper than 0.1 eV were 0.3 off and the worst 1.2."}, "notes": ["Charges from +1 to −1 were calculated, in a supercell of 48 atoms whose images lie 10.4 Å apart. There, at one mean-value k-point, away from Γ, VASP relaxed twelve defect structures with PBEsol, and then, with r²SCAN, the best at each charge that the defect held. A relaxation stops, often at its first step in the second functional, once it is predicted to gain under 4 meV more in the first or 8 meV in the second, and that gain is counted. One that runs out of steps may have up to 50 meV left. The size correction (after Kumagai and Oba) uses a static permittivity of 12.8 to 12.9 by axis. Of two sites it is on the one that is lowest at a charge of +1, by 0.03 eV in PBEsol. Its other charges were started only there, and on another site its levels may differ.", "Only the nearest neighbours are listed, so longer bonds may be left out.", "The remaining notes are on the crystal's structure and ground state.", "The gap in r²SCAN is typically 20 to 30% too narrow, by our tests."], "caution": "Some of these results are doubtful; see the notes after them.", "values": {"host_band_gap_eV": 1.84, "stable_charges": [1, 0, -1], "transition_levels": [{"charges": "+1/0", "above_valence_band_eV": 1.54, "below_conduction_band_eV": 0.3}, {"charges": "0/-1", "above_valence_band_eV": 1.79, "below_conduction_band_eV": 0.05}]}, "structure": {"cell": {"a": 5.594, "c": 10.817}, "sites": [["Cd", "2a", 0, 0, 0], ["Zn", "2c", 0, 0.5, 0.25], ["Ge", "2b", 0, 0, 0.5], ["Ge", "2d", 0, 0.5, 0.75], ["P", "8g", 0.2311, 0.2379, 0.6302]], "relaxed_in": "r²SCAN", "starting_structure": "a calculated one from the Open Quantum Materials Database"}, "ground_state": {"method": "r²SCAN", "program": "our DFT code", "energy_above_hull_meV_per_atom": 12, "magnetic_order": "none"}, "notes_on_the_results": {"notes": ["VASP then ran HSE06 on three of the defect's structures and on the perfect cell, with the atoms held. Those are the states that were stable in r²SCAN or might become so, and the hybrid hasn't tested any other charge. The valence-band top is the perfect cell's highest level, moved by r²SCAN's step from its k-point to the true top, and the gap of 1.8 eV is HSE06's by our DFT code.", "As the Fermi level rises through the gap, the defect's charge goes from +1 to 0, then −1. (+1/0) lies 1.54 eV above the valence-band top and 0.30 eV below the conduction-band bottom. (0/−1) lies 1.79 eV above the valence-band top and 0.05 eV below the conduction-band bottom.", "Counting from the valence-band top, the study from r²SCAN's energies, in the same gap, has (+1/0) at 1.36 eV; (0/−1) at 1.70 eV.", "At a charge of +1, it has 4 P at 2.49 Å, where Ge had 4 P at 2.35 Å. At a charge of 0, with one unpaired electron and 71% of the atoms' spin on three P and one Sb, it has 4 P at 2.56 to 2.60 Å, where Ge had 4 P at 2.35 Å. At a charge of −1, it has 4 P at 2.61 to 2.64 Å, where Ge had 4 P at 2.35 Å, and lies 0.4 Å off the site.", "The level (0/−1) lies so near the conduction-band bottom that the charge −1 may not be stable."]}, "run_times": {"this_property": ["Our DFT code, r²SCAN single point (8 atoms, 4×4×4 k-mesh): 5 s on 4 vCPUs (Intel Xeon 6975P-C).", "Our DFT code, HSE06 single point with band energies (8 atoms, 5×5×5 k-mesh, bands at 2 k-points): 71 s on 16 vCPUs (AMD EPYC).", "Our DFT code, r²SCAN single point with band energies (8 atoms, 128 k-points, bands at 4 k-points): 6 s on 4 vCPUs (AMD EPYC).", "Our DFT code, r²SCAN DFPT Γ-point phonons, permittivity and Born charges with their ground state (8 atoms, 128 k-points, 9×9×9 k-mesh for the density and further k-points of its own for the field's response): 1.7 min on 16 vCPUs (AMD EPYC).", "pydefect, finite-size charge corrections, 17 runs: 2 to 4 s each on 4 vCPUs (AMD EPYC), summing to 50 s.", "Its runs, timed or not, include those on the perfect crystal, and the semilocal search for the defect's structures."]}}